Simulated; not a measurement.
{"formula": "Ta6CN", "space_group": "P-31c", "property": "relaxed structure and formation energy", "method": {"name": "r²SCAN", "program": "our DFT code", "known_error": "On alloys and other crystals with few anions or none in our tests, it missed measured formation enthalpies by 0.05 eV per atom and volumes by 1.5% on average. Its competing phases and elements may have used one too. Put on one zero, their energies agreed within 0.13 meV per atom in nine of ten, but about one magnetic run in fifty ended in another state."}, "notes": ["A learned potential took the relaxation's first steps, and DFT finished it. No distortion of lower symmetry was looked for, except any that an order of spins or orbitals brings, so the crystal may be unstable against one.", "The values with spin–orbit coupling rest on a further run, with no atom moved. All the others leave it out. In our tests on six compounds, our DFT code and VASP differed by 0.01 eV per atom on average in the coupling's effect on the formation energy.", "The hull is built from a list of measured and predicted phases of these elements, in the same method. Most of those were relaxed by a learned potential and then loosely by DFT, which in a few left the potential's cell as it was.", "In our tests the cohesive energies of 22 transition metals missed by 0.4 eV per atom on average, and a compound carries its elements' errors in proportion.", "The states at the Fermi level are averaged over about 0.1 eV.", "The formation energy is relative to bcc Ta, graphite and N₂ molecules.", "Our list of phases has no other structure of this formula, so none was compared."], "values": {"formation_energy_eV_per_atom": -0.548, "energy_above_hull_meV_per_atom": 108, "cohesive_energy_eV_per_atom": 8.07, "band_gap_eV": 0.0, "states_at_fermi_level_per_eV_per_atom": 0.79, "unenhanced_sommerfeld_coefficient_mJ_per_K2_per_mol_of_atoms": 1.86, "density_g_per_cm3": 15.47, "volume_Å3_per_atom": 14.91, "magnetic_order": "none", "formation_energy_with_spin_orbit_eV_per_atom": -0.564, "band_gap_with_spin_orbit_eV": 0.0, "states_at_fermi_level_with_spin_orbit_per_eV_per_atom": 0.73, "dimensions_of_bonding": 3, "is_polar": false, "nearest_neighbours_Å": {"Ta–C": 2.15, "Ta–N": 2.15}, "neighbours": {"Ta": "1 N at 2.15 Å, 1 C at 2.15 Å (N–Ta–C 132°) and 12 Ta (3 at 3.03, 6 at 3.04 and 3 at 3.06 Å)", "C": "6 Ta at 2.15 Å [CTa₆ octahedron]", "N": "6 Ta at 2.15 Å [NTa₆ octahedron]"}, "lowest_mixture_of_other_formulas": [{"formula": "Ta6CN2", "space_group": "P312", "share_of_atoms": 0.562, "formation_energy_eV_per_atom": -0.93, "structure_is_from": "our own calculations"}, {"formula": "Ta", "space_group": "P-42_1m", "share_of_atoms": 0.25, "formation_energy_eV_per_atom": -0.01, "lies_below_the_elements_reference": true, "structure_is_from": "the Materials Project"}, {"formula": "Ta2C", "space_group": "P-3m1", "share_of_atoms": 0.188, "formation_energy_eV_per_atom": -0.698, "structure_is_from": "the Materials Project"}], "energy_above_that_mixture_meV_per_atom": 108}, "structure": {"cell": {"a": 5.262, "c": 9.952}, "sites": [["Ta", "12i", -0.0002, 0.3333, 0.6242], ["C", "2c", "1/3", "2/3", 0.25], ["N", "2b", 0, 0, 0]], "relaxed_in": "r²SCAN", "before_relaxation": {"source": "a calculated one from the Alexandria database", "space_group": "P-31c", "cell": {"a": 5.279, "c": 10.035}, "sites": [["Ta", "12i", 0.0003, 0.3337, 0.6243], ["C", "2c", "1/3", "2/3", 0.25], ["N", "2b", 0, 0, 0]]}}, "notes_on_the_results": {"notes": ["No lower state came from starting with parallel or opposed spins."]}, "run_times": {"relaxation_and_ground_state": ["The learned potential PET-MAD, first guess at the structure, which DFT may not use (16 atoms): 13 s on 4 vCPUs (AMD EPYC).", "Our DFT code, r²SCAN single point, 10 runs (16 atoms): from 8 s (196 k-points, light settings) to 5.1 min (196 k-points, spin-polarised, light settings) on 4 vCPUs, summing to 9.1 min.", "Our DFT code, r²SCAN single point (16 atoms, 196 k-points, spin-polarised, light settings): 4 s on one H100 GPU.", "Our DFT code, r²SCAN relaxation (16 atoms, 196 k-points, 7 steps): 28 s on 4 vCPUs (Intel Xeon 6975P-C).", "Our DFT code, r²SCAN single point with band energies (16 atoms, 256 k-points, bands at 144 k-points): 25 s on 4 vCPUs (AMD EPYC 9R45).", "Our DFT code, r²SCAN single point with density of states (16 atoms, 75 k-points, 600-point k-mesh for the density of states): 17 s on 4 vCPUs (Intel Xeon 6975P-C).", "Our DFT code, r²SCAN+SOC single point with density of states (16 atoms, 75 k-points, 600-point k-mesh for the density of states): 3 s on one H100 GPU.", "Together these used 42 vCPU-minutes and 7 s of an H100."]}}